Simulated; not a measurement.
{"fragment": "W((CH3)3CN)2(CH3NCH2)(N(CH3)2)", "formula": "WC12H29N4", "face": "tetragonal WSi₂(112)", "about": "Part of a network of reactions for the thermal atomic layer deposition of WSi2 on itself. The slab was cut from the crystal at rev-vdW-DF2's lattice (a = 3.226, c = 7.858 Å), and is 8.4 Å thick, with its lowest 57% of atoms held and Si outermost. In rev-vdW-DF2 it had the lowest surface energy of 19 endings of 9 low-index faces that aren't polar, each in its smallest cell, at chemical potentials midway between those of the film's equilibria with its two neighbouring solids. In rev-vdW-DF2's tests of this slab with Cl, CO and an adatom, a finer k-mesh than the energies' moved an energy of adsorption by up to 0.005 eV (0.3%), a wider cell (where the site was the same) by 0.04 eV (2.4%), and more held layers by 0.09 eV (5.5%), where the percentages are of those energies' mean size. Its outer atoms shift off their symmetric places, in patterns that lie within 0.02 eV a cell of one another. The film is taken to be this form of the crystal, though it may grow in another, or be amorphous.", "method": "Plane-wave PAW DFT. rev-vdW-DF2 made the structures and vibrations, from starts that learned potentials proposed, and r²SCAN+rVV10, optB88-vdW and RPBE are single points on those structures. optB88-vdW is close kin to rev-vdW-DF2, so their agreement shows little, and RPBE has no dispersion, so it binds large fragments too weakly. A star marks what is adsorbed. Each fragment is alone in its cell on a clean face, where a film that grows is crowded and rough. Energies are electronic, with no zero-point energy unless they say so. The slab is W32Si80, with its lowest 64 atoms held, in a cell of 1.66 nm² by 27.5 Å, with a dipole correction. Its k-mesh is 2×2 shifted for structures and 3×3 shifted for energies, which are extrapolated from a Gaussian smearing of 0.2 eV. Each energy had a search for lower electronic states. rev-vdW-DF2's also tested for a magnet, and the other methods have spin only where it found one. Free molecules and solids were relaxed in rev-vdW-DF2 too, in cells and meshes of their own, and each method has one cutoff for them and the slab. Atoms count as bonded within 1.22 times the sum of their covalent radii plus 0.1 Å, and hollows of different stacking aren't told apart. Wavenumbers are with the slab held still, so by the reduced mass the stretch of a bond to one of its atoms is too low, by up to about half where that atom is much the lighter.", "search": "The learned potential PET-MAD relaxed 112 starts, which were made by docking it at random sites. It then tried 96 changes to the lowest. Another learned potential relaxed 144 more starts. DFT relaxed 4 of the proposed structures.", "known_errors": ["Against 9 binding energies of H, O and small molecules on Ru, Rh and Ir, derived from measurements, the mean absolute error was 0.33 eV (29% of the mean size) in rev-vdW-DF2, 0.49 (43%) in r²SCAN+rVV10, 0.33 (29%) in optB88-vdW and 0.29 (25%) in RPBE. In rev-vdW-DF2, all of them were too strong. RPBE's error is mostly that of NH₃ and two alkanes, which it binds too weakly or not at all. In rev-vdW-DF2, 7 differences between them of over 0.2 eV (0.61 on average) were 25% off, and 100% had the right sign. So rev-vdW-DF2 missed our pass mark (0.2 eV and 25%, with differences under 50% off and 85% right in sign). Trends between faces are barely tested. No measured case had a halogen, a precursor or a large ligand, or was on Mo or a compound.", "In all 26 whole reactions that were checked against tabulated enthalpies (of metal halides, carbonyls and RuO₄), all four methods put the way from the gaseous precursor to the film too far uphill, by a mean 1.6 to 1.9 eV a molecule (47% to 57% of the mean size). Their spread doesn't show this error, and how it's shared among the steps is unknown.", "A random 75 early fragments were searched again, about three times as hard and from another seed. In rev-vdW-DF2 that found a state over 0.1 eV lower (3% of a mean formation energy) in 6 of them, by at most 0.8 eV. The larger ones among them had had about 50 to 65 starts on PET-MAD, where later ones have 112."], "first_starts_that_became_something_else_on_PET-MAD": {"W((CH3)3CN)2(N(CH3)2)* + CH3NCH2*": 13, "W((CH3)3CN)2(CH3NCH2)* + N(CH3)2*": 9, "W((CH3)3CN)(N(CH3)2)* + (CH3)3CN* + CH3NCH2*": 1, "W((CH3)3CN)(CH3NCH2)(N(CH3)2)* + (CH3)3CN*": 1}, "formation_energy_eV": {"reaction": "W(solid) + 12 CH4(g) + 4 NH3(g) → W((CH3)3CN)2(CH3NCH2)(N(CH3)2)* + 15.5 H2(g)", "rev-vdW-DF2": 7.5, "r²SCAN+rVV10": 8.56, "optB88-vdW": 6.98, "RPBE": 13.11, "range": "6.13 eV, 68% of their mean size (1.58 eV without RPBE)", "signs": "agree"}, "in_rev-vdW-DF2": {"bonded": "W to 2 Si and 1 W; C to 1 Si; N to 1 Si (×2)", "bonds_to_the_slab_Å": {"W1–Si(s)": [2.82, 3.14], "W1–W(s)": [2.99], "C2–Si(s)": [1.97], "N5–Si(s)": [1.85], "N37–Si(s)": [1.75]}, "own_bonds_Å": {"W1–N5": 2.31, "C2–N5": 1.48, "N5–C6": 1.48, "C10–C14": 1.54, "C14–C15": 1.54, "C14–C19": 1.54, "W1–N23": 1.76, "C14–N23": 1.45, "C24–C28": 1.54, "C28–C29": 1.54, "C28–C33": 1.53, "W1–N37": 1.99, "C28–N37": 1.5, "W1–N42": 1.96, "C38–N42": 1.46, "N42–C43": 1.45}, "bader_charge_e": -1.47, "bader_charges_e": {"W1": 2.02, "C2": -0.34, "N5": -1.37, "C6": 0.3, "C10": 0.03, "C14": 0.39, "C15": 0.02, "C19": 0.01, "N23": -1.06, "C24": 0.01, "C28": 0.35, "C29": 0.01, "C33": 0.03, "N37": -1.54, "C38": 0.31, "N42": -1.07, "C43": 0.35}, "work_function_eV": {"clean": 4.64, "with_it": 3.41}, "d_band_centre_of_the_bonded_atoms_when_clean_eV": -0.3, "largest_move_of_a_slab_atom_Å": 0.37, "poses_and_their_eV_above_it_on_the_structures_mesh": [["W to 2 Si and 1 W; C to 1 Si; N to 1 Si (×2)", 0.0], ["W to 2 Si and 1 W; C to 1 Si; N to 1 Si (×2)", 0.08], ["W to 3 Si and 1 W; C to 1 Si; N to 1 Si (×3)", 0.28]], "structure_Å": "W1 0.00 0.00 1.88; C2 3.03 0.11 1.18; H3 3.15 -0.62 1.99; H4 4.00 0.61 1.02; N5 2.00 1.11 1.56; C6 2.55 2.00 2.61; H7 3.47 2.49 2.24; H8 1.81 2.77 2.86; H9 2.79 1.42 3.51; C10 -0.99 2.19 5.11; H11 -1.45 3.02 5.67; H12 -1.46 1.26 5.44; H13 0.08 2.16 5.37; C14 -1.18 2.43 3.60; C15 -2.67 2.45 3.24; H16 -3.14 1.48 3.47; H17 -2.81 2.65 2.16; H18 -3.19 3.24 3.81; C19 -0.54 3.79 3.24; H20 -0.43 3.90 2.15; H21 -1.19 4.60 3.60; H22 0.44 3.91 3.71; N23 -0.54 1.35 2.87; C24 -2.18 -3.43 2.89; H25 -2.82 -3.90 3.65; H26 -1.13 -3.69 3.12; H27 -2.44 -3.86 1.91; C28 -2.39 -1.91 2.91; C29 -3.87 -1.59 2.67; H30 -4.47 -1.96 3.52; H31 -4.26 -2.08 1.76; H32 -4.03 -0.50 2.58; C33 -2.02 -1.38 4.30; H34 -2.16 -0.30 4.36; H35 -0.97 -1.61 4.55; H36 -2.67 -1.86 5.05; N37 -1.54 -1.27 1.85; C38 1.38 -2.47 2.74; H39 1.02 -3.19 3.51; H40 0.93 -2.74 1.77; H41 2.47 -2.60 2.64; N42 1.03 -1.11 3.12; C43 1.53 -0.77 4.44; H44 1.20 0.23 4.74; H45 1.16 -1.50 5.19; H46 2.63 -0.81 4.48; W(s) 0.08 0.02 -1.10; Si(s) -1.66 -1.43 0.11; Si(s) 1.55 1.96 -0.02; Si(s) 2.40 -0.90 -0.39"}, "run_times": ["a search for a fragment's poses with the learned potential PET-MAD (158 atoms): 1,771 s on 16 vCPUs (Intel Xeon).", "relaxations with a learned potential, and not DFT (158 atoms): 34 s on one shared H100.", "rev-vdW-DF2 relaxation of a slab, 5 runs (112 to 158 atoms): 51 to 2,101 s each on 16 vCPUs (AMD EPYC, Intel Xeon).", "rev-vdW-DF2 single point on a slab, with a search for lower electronic states, 3 runs (112 to 158 atoms): 35 to 368 s each on 16 vCPUs (AMD EPYC).", "r²SCAN+rVV10 single point on a slab, with a search for lower electronic states, 2 runs (112 to 158 atoms): 165 to 487 s each on 16 vCPUs (AMD EPYC, Intel Xeon).", "optB88-vdW single point on a slab, with a search for lower electronic states, 2 runs (112 to 158 atoms): 82 to 110 s each on 16 vCPUs (AMD EPYC).", "RPBE single point on a slab, with a search for lower electronic states, 2 runs (112 to 158 atoms): 62 to 324 s each on 16 vCPUs (AMD EPYC, Intel Xeon).", "rev-vdW-DF2 force constants of an adsorbate by finite differences in the DFT code, 8 runs (158 atoms): 719 to 2,053 s each on 16 vCPUs (AMD EPYC, Intel Xeon)."]}